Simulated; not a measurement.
{"formula": "LiYb(CN2)2", "space_group": "Pbcn", "property": "lattice thermal conductivity", "of": {"temperature_K": 600}, "method": {"name": "the phonons' Boltzmann equation with three-phonon, four-phonon and isotope scattering but none by spins, and wave-like tunnelling between branches, on forces from r²SCAN", "program": "The DFT code, phono3py 4.13 and FourPhonon 1.3, with our own scripts for the force constants", "known_error": "In our tests near 300 K, some in PBEsol, crystals that were too anharmonic for this method or had imaginary modes came out at 0.3 to 4 times the measured value."}, "notes": ["The crystal is taken as perfectly ordered, and any mixing of its elements on one kind of site, as in a solid solution, would usually lower the conductivity, and greatly if their masses differ widely.", "The forces are those of the ferromagnetic state that was calculated, at 0 K. Heat that the spins carry is left out, and so is their scattering of phonons. That scattering would lower the lattice's part, above all where the spins are disordered. In our test at 300 K, MnF₂, MnO and MnTe, and NiO and Fe₂O₃ with a U, came out at 0.7 to 1.4 times their measured conductivities, but Cr₂O₃ at 3.4 times.", "An element's sites are numbered in the order in which the structure lists them.", "Wavevectors q are in the reciprocal axes of the conventional cell.", "The values leave out spin–orbit coupling.", "The remaining notes are on the crystal's structure and ground state.", "r²SCAN binds trivalent Yb too weakly, by about 0.6 eV for each Yb atom beyond its usual error, and divalent YbCl₂ by 0.4, in our tests against measurement. It also puts Yb's filled 4f levels too high, which narrows the gap of a compound of divalent Yb or closes it.", "Beside the open 4f shell of trivalent Ce, Eu or Yb, the gap in r²SCAN usually opens at the 4f levels, and was 4 to 8 times too narrow in our tests on five oxides.", "r²SCAN can choose the wrong magnetic order, or give one to a crystal that really has none."], "caution": "Some of these results are doubtful; see the notes after them.", "structure": {"cell": {"a": 9.807, "b": 6.863, "c": 5.988}, "sites": [["Li", "4c", 0, 0.108, 0.25], ["Yb", "4c", 0, 0.6376, 0.25], ["C", "8d", 0.2478, 0.1142, 0.5792], ["N", "8d", 0.1241, 0.1205, 0.5845], ["N", "8d", 0.1265, 0.3929, 0.0739]], "relaxed_in": "r²SCAN", "starting_structure": "a calculated one from the Materials Project"}, "values": {"conductivity_W_per_m_K": null}, "ground_state": {"method": "r²SCAN", "program": "dft", "energy_above_hull_meV_per_atom": 0, "magnetic_order": "ferromagnetic", "kind_of_order_is_decided_in_this_method": false}, "notes_on_the_results": {"notes": ["The conductivity isn't settled, since at 600 K the calculated widths of its phonons are on average 55.8% of their frequencies, counting none as over 100%, and we trust this perturbation theory only up to 8%. Without four-phonon scattering, whose calculated rates are unsure once they are so high, the mean width would be 25.2%. The fitted force constants give no imaginary phonon.", "The solution itself came to 1.23 W/(m K), as a mean over directions. That and the figures below may be far off, and count as no values. In our tests, crystals that were too anharmonic mostly came out at 0.4 to 0.9 times their measured conductivities, but CuI at 4 times. The force constants were fitted to the forces in 22 randomly displaced supercells, without the long-range forces of Born charges, for which the crystal's gap in r²SCAN is too narrow.", "By direction, the solution came to 2.95 W/(m K) along a, 0.35 along b and 0.37 along c.", "The heat capacity is 2.75 MJ/(m³ K). In displacements as large as classical thermal motion's, the cubic forces are 23% of the harmonic ones. The strongest bonds set that figure, which says little of a loosely held atom. Over all the modes, most of which carry little heat, the phonons' widths are on average 55.8% of their frequencies, and would be 25.2% without four-phonon scattering. Four-phonon collisions make 61% of the scattering of those that carry the heat.", "Half of the heat is carried by phonons below 52 cm⁻¹, and nine tenths below 322, in a spectrum that reaches 2155 and whose widest gap runs from 1335 to 2034. Half is carried by free paths of over 0.43 nm, in modes that hold 1.2% of the heat capacity. Half is carried by phonons that are faster than 1.9 km/s, and half by those that live longer than 0.21 ps. These medians follow whichever modes still carry the heat, so more scattering can raise them. Those figures are of the mean over directions. In the worst one, half of the heat is carried by modes that hold 1.2% of the heat capacity, and the carriers' velocities have a median component that way of 1.0 km/s, and their lifetimes a median of 0.16 ps. In the best, those are 0.26%, 2.4 km/s and 0.23 ps.", "By frequency, in steps of 50 cm⁻¹ from zero, the shares of the heat are 42, 33, 3, 2, 2, 5, 6 and 3%, with 3% above 400. By branch, counted from the lowest at each wavevector, the first 6 carry 11, 13, 11, 5, 6 and 26%, and the other 90 together 28%.", "These are the 8 modes with the largest shares of the heat on this mesh of 175 wavevectors, each with its number of equivalent wavevectors, its frequency, speed and lifetime, and their joint share: branch 6 at q = (1/5, 1/5, 0), ×4, 52 cm⁻¹, 5.5 km/s, 0.41 ps, 6.3%; branch 6 at q = (1/5, 0, 0), ×2, 49 cm⁻¹, 6.4 km/s, 0.69 ps, 5.7%; branch 6 at q = (1/5, 0, 1/7), ×4, 50 cm⁻¹, 5.7 km/s, 0.41 ps, 5.6%; branch 2 at q = (1/5, 0, 1/7), ×4, 32 cm⁻¹, 3.5 km/s, 0.64 ps, 3.2%; branch 6 at q = (1/5, 1/5, 1/7), ×8, 55 cm⁻¹, 3.9 km/s, 0.20 ps, 2.7%; branch 3 at q = (1/5, 1/5, 2/7), ×8, 49 cm⁻¹, 3.6 km/s, 0.29 ps, 2.6%; branch 2 at q = (1/5, 0, 0), ×2, 12 cm⁻¹, 1.7 km/s, 3.9 ps, 2.2%; branch 1 at q = (0, 0, 1/7), ×2, 14 cm⁻¹, 1.7 km/s, 2.7 ps, 1.9%. The modes nearest Γ also stand for the longer waves that the mesh misses, so their shares, and those of the lowest frequencies, depend on the mesh. The four-phonon rates are sampled at random, so the lifetime and share of a mode that is scattered mostly that way can be far off.", "It would be 19% higher without four-phonon scattering, the same with one isotope of each element, and the same by relaxation times, which treat every collision as resisting the flow. Tunnelling between modes gives 93% of it, or 1.1 W/(m K), which is left out of the shares of the heat above. In grains of 100 nm, whose walls scatter every phonon, it is 1.22 W/(m K), or 99% as much. That includes 1.1 W/(m K) of tunnelling, which was calculated again with the walls' scattering added to the modes' widths. Of the heat in those grains, tunnelling aside, half is carried below 52 cm⁻¹ and nine tenths below 323, and the lowest three branches carry 35%. With tunnelling, the conductivity within such a grain is 2.95 W/(m K) along a, 0.35 along b and 0.37 along c. Tunnelling isn't calculated again for the mean values without four-phonon scattering and with one isotope of each element, but is held at 1.1 W/(m K).", "By the fitted force constants, the lowest optical mode at Γ is 16 cm⁻¹, with 52% of its kinetic energy on N (30% on N2 and 22% on N1), 20% on C, 15% on Yb and 13% on Li; and the lowest mode of the waves that double the cell, at q = (1/2, 0, 0), is 19 cm⁻¹, moving the atoms mostly along c, with 70% of its kinetic energy on Yb and 22% on N (12% on N2 and 10% on N1). Under 40 cm⁻¹ the fit can be off by tens of cm⁻¹, and can hide a weak instability. A mode can be low because its atoms are heavy, so these shares needn't show which atom is held most loosely.", "At 600 K its phonons are strongly damped. Heat then also shifts their frequencies, which is left out, and can change the value by a third or more. The widths and the four-phonon share may be too high, and the conductivity too low, since the crystal has stiff bonds, with phonons up to 2155 cm⁻¹, and where such bonds swing, as in a molecular ion, this method can overstate four-phonon scattering.", "Its harmonic spectrum, by frozen waves, isn't settled, since shifts of the atoms by about 0.003 Å changed the energy or the moments by more than harmonic forces allow. So its stability isn't known, and the same may have spoilt the numbers here.", "The remaining notes are on the crystal's structure and ground state.", "Learned potentials relaxed some other structures of this formula and put them higher, and DFT didn't calculate them, so one may still be lower.", "The magnetic order is undecided, since the lowest states are too close to rank with confidence.", "The gap depends on the order: in r²SCAN and on the same k-points, another state, with opposed spins and no net moment, has a gap that is 0.09 eV wider.", "A distortion to a lower symmetry shifts atoms by up to 0.07 Å, which is averaged out in the structure that is given."]}, "run_times": {"this_property": ["Drawing of randomly displaced supercells: 4 s on 4 vCPUs (AMD EPYC).", "r²SCAN single point, 18 runs (spin-polarised): from 8.9 min (256 atoms, 2×2×2 k-mesh) to 30 min (320 atoms, 2×2×2 k-mesh) on 16 vCPUs (AMD EPYC), summing to 4.6 h.", "r²SCAN single point, 8 runs (320 atoms, spin-polarised): from 11 min (2×2×2 k-mesh) to 26 min (12 k-points) on 32 vCPUs (AMD EPYC), summing to 2.5 h.", "phono3py and FourPhonon, phonon Boltzmann transport with three-phonon scattering and randomly sampled four-phonon processes, after a fit of force constants to given forces (32 atoms, 175 three-phonon q-points): 7.5 min on 16 vCPUs (AMD EPYC).", "Together these used 156 vCPU-hours."]}}